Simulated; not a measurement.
{"formula": "Ag2CuSiS4", "space_group": "I-4", "property": "electric field gradients and quadrupole couplings", "method": {"name": "r²SCAN", "program": "dft", "known_error": "In our tests on 74 crystals, none a known magnet or with a U, 83 quadrupole couplings lay typically 10% from the measured ones, but small ones can be far off, and in four salts with nearly degenerate d orbitals Fe's Mössbauer splittings were mostly 1.6 to 3 times too large."}, "notes": ["The gradients are for atoms at rest. Vzz is the tensor's principal value of largest size. A coupling is the size of eQVzz/h, for the isotope's tabulated quadrupole moment Q (Stone, IAEA, INDC(NDS)-0833, 2021). A site's number counts its element's sites in the structure's order.", "The gradients are those of the magnetic state, whose order, uneven filling of the orbitals or slight distortion can give a site a gradient or an asymmetry that the structure's symmetry forbids. Where it makes a site's atoms differ, the largest is given. An NQR line leaves out the hyperfine field of that order, which would split it."], "caution": "Some of these results are doubtful; see the notes after them.", "values": {"sites": {"Ag1": {"Vzz_1e21_V_per_m2": 1.15, "asymmetry": 0.0}, "Ag2": {"Vzz_1e21_V_per_m2": 5.96, "asymmetry": 0.0}, "Cu": {"Vzz_1e21_V_per_m2": -0.26, "asymmetry": 0.0, "Vzz_axis": "along c", "isotope": "63Cu", "quadrupole_coupling_size_MHz": 1.4, "highest_NQR_line_MHz": 0.7}, "Si": {"Vzz_1e21_V_per_m2": -0.06, "asymmetry": 0.0}, "S": {"Vzz_1e21_V_per_m2": 8.33, "asymmetry": 0.17, "isotope": "33S", "quadrupole_coupling_size_MHz": 14.0, "highest_NQR_line_MHz": 7.02}}}, "structure": {"cell": {"a": 5.592, "c": 10.31}, "sites": [["Ag", "2a", 0, 0, 0], ["Ag", "2c", 0, 0.5, 0.25], ["Cu", "2b", 0, 0, 0.5], ["Si", "2d", 0, 0.5, 0.75], ["S", "8g", 0.201, 0.2626, 0.6296]], "relaxed_in": "r²SCAN", "starting_structure": "a calculated one from the Alexandria database"}, "ground_state": {"method": "r²SCAN", "program": "dft", "energy_above_hull_meV_per_atom": 17, "magnetic_order": "ferromagnetic"}, "notes_on_the_results": {"notes": ["By Löwdin's projections, Cu's d orbitals hold 9.67 electrons, and dxy + dx²−y² − (dxz + dyz)/2 − dz² is +0.02, with z along the axis of Vzz. These counts move charge from anions to cations, so they compare only between sites with like neighbours, and to about 0.03 electron. A positive imbalance makes Vzz more positive, but uneven p orbitals, which aren't counted, often outweigh it.", "At Ag1, Ag2, Si and S, a coarser mesh of k-points may change the gradient by up to a quarter, or by 0.04 × 10²¹ V/m² where it is small.", "The remaining notes are on the crystal's structure and ground state.", "DFT often gives a metal weak moments that the real one lacks, so this one's may not be real."]}, "run_times": {"this_property": ["r²SCAN single point with electric field gradients, 2 runs (8 atoms, spin-polarised): 68 s (1,152 k-points) and 3.0 min (15×15×15 k-mesh) on 16 vCPUs (AMD EPYC).", "r²SCAN single point (8 atoms, 600 k-points, spin-polarised): 41 s on 16 vCPUs (AMD EPYC).", "Together these used 76 vCPU-minutes."]}}